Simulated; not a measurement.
{"formula": "YInS3", "space_group": "P2_1/m", "property": "band gap", "method": {"name": "HSE06, without phonons or spin–orbit coupling, but for the values that name the coupling", "program": "dft", "known_error": "In our tests on 150 semiconductors to which it gave 1 to 4 eV, HSE06 missed the measured gap by 0.3 eV on average, and was up to about 1 eV too narrow in ionic ones."}, "notes": ["Coordinates of k are in the reciprocal axes of the conventional cell."], "structure": {"cell": {"a": 6.703, "b": 4.049, "c": 10.337, "beta": 103.45}, "sites": [["Y", "2e", 0.0178, 0.25, 0.334], ["In", "2e", 0.479, 0.25, 0.8231], ["S", "2e", 0.2149, 0.25, 0.5923], ["S", "2e", 0.6863, 0.25, 0.107], ["S", "2e", 0.8098, 0.25, 0.7706]], "relaxed_in": "r²SCAN+rVV10", "starting_structure": "a calculated one from the Alexandria database"}, "values": {"band_gap_eV": 3.0, "gap_type": "indirect", "valence_top_at": "zone-boundary point k = (0.5, 0, −0.5)", "conduction_bottom_at": "Γ", "least_direct_gap_eV": 3.04, "least_direct_gap_at": "Γ", "band_gap_with_spin_orbit_eV": 3.0}, "ground_state": {"method": "r²SCAN+rVV10", "program": "dft", "energy_above_hull_meV_per_atom": 81, "band_gap_eV": 2.37, "magnetic_order": "none"}, "notes_on_the_results": {"notes": ["Spin–orbit coupling doesn't change the gap in r²SCAN on this structure, and so is taken not to change HSE06's."]}, "run_times": {"this_property": ["HSE06 single point with band energies (10 atoms, 36 k-points, bands at 5 k-points): 22 s on 16 vCPUs (AMD EPYC).", "r²SCAN single point, 2 runs (10 atoms): 6 s (36 k-points) and 11 s (144 k-points) on 4 vCPUs (AMD EPYC).", "r²SCAN single point with band energies (10 atoms, 36 k-points, bands at 83 k-points): 6 s on 16 vCPUs (AMD EPYC).", "r²SCAN single point with band energies (10 atoms, 36 k-points, bands at 10 k-points): 8 s on 4 vCPUs (AMD EPYC).", "r²SCAN+SOC single point with band energies (10 atoms, 36 k-points, with a search for the band edges over many further k-points): 13 s on 16 vCPUs (AMD EPYC).", "Together these used 13 vCPU-minutes.", "Of these, the runs added for a study of the band edges with spin–orbit coupling (methods run: r²SCAN, r²SCAN+SOC) used 6.7 vCPU-minutes.", "A calculation may also rest on runs that weren't added for it."]}}